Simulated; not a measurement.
{"formula": "CuInSeS", "space_group": "Cc", "property": "orbital make-up of the electronic states", "method": {"name": "r²SCAN, with Löwdin's projections of the states", "program": "our DFT code", "known_error": "In our tests on 61 crystals, our DFT code and VASP agreed within 0.05 eV on a centre and 1 point on a share nine times in ten, but another choice of orbitals often changes a share by 10 to 60% of itself, and typically moves a centre by 0.1 eV, or by 0.3 for an early metal's d and 0.7 for a metal's p."}, "notes": ["Our DFT code projects the states on free atoms' orbitals, made orthogonal by Löwdin's method, and our own script averages over energy, so counts and shares are approximate.", "A shell's centre is the mean energy of the middle 80% of its filled states, over all its element's atoms, and its marks are the means around their 10% and 90% points. Its count includes its share of the bonds, so a formally empty shell has one too.", "The shares of the highest filled and the lowest empty state are means over any states that are degenerate with them. Those within 0.3 eV can differ, since a flatter band nearby can outweigh that state.", "The rest of the states lies in shells that aren't named, such as most elements' outer s, or in no orbital, as between the atoms. At the lowest empty state it is so large that the named shells are a poor description. Most metals' empty p shells aren't projected on, so their neighbours' counts and shares take in part of that weight.", "These states are calculated without spin–orbit coupling, which would split In 5p and Se 4p.", "The remaining notes are on the crystal's structure and ground state.", "r²SCAN puts Cu's and Ag's filled d levels too high, so such a compound's gap is typically 0.6 to 1.1 eV too narrow, and can close."], "caution": "Some of these results are doubtful; see the notes after them.", "values": {"filled_shells": {"Cu 3d": {"electrons_per_atom": 9.8, "centre_eV": -1.76, "lower_mark_eV": -3.7, "upper_mark_eV": -0.7}, "In 5s": {"electrons_per_atom": 1.0, "centre_eV": -6.85, "lower_mark_eV": -13.2, "upper_mark_eV": -2.8}, "In 5p": {"electrons_per_atom": 1.5, "centre_eV": null, "lower_mark_eV": null, "upper_mark_eV": -1.8}, "Se 4p": {"electrons_per_atom": 4.7, "centre_eV": -3.58, "lower_mark_eV": -5.9, "upper_mark_eV": -0.9}, "S 3p": {"electrons_per_atom": 4.8, "centre_eV": -4.16, "lower_mark_eV": -6.3, "upper_mark_eV": -1.3}}, "shares_within_0.3_eV_of_the_valence_band_top_percent": {"Cu 3d": 50, "Se 4p": 24, "S 3p": 22, "In 5p": 1, "the rest": 3}, "shares_within_0.3_eV_of_the_conduction_band_bottom_percent": {"In 5s": 27, "Se 4p": 18, "Cu 3d": 9, "S 3p": 9, "the rest": 36}, "shares_of_the_highest_filled_state_percent": {"Cu 3d": 49, "S 3p": 29, "Se 4p": 20, "the rest": 2}, "shares_of_the_lowest_empty_state_percent": {"In 5s": 30, "Se 4p": 17, "Cu 3d": 8, "S 3p": 3, "the rest": 42}}, "structure": {"cell": {"a": 8.006, "b": 8.007, "c": 6.958, "beta": 125.06}, "sites": [["Cu", "4a", 0, 0.1088, 0], ["In", "4a", 0.0193, 0.3709, 0.4992], ["Se", "4a", 0.3713, 0.1419, 0.2489], ["S", "4a", 0.401, 0.3873, 0.7497]], "relaxed_in": "r²SCAN", "starting_structure": "a calculated one from the Open Quantum Materials Database"}, "ground_state": {"method": "r²SCAN", "program": "our DFT code", "energy_above_hull_meV_per_atom": 2, "magnetic_order": "none"}, "notes_on_the_results": {"notes": ["Part of In 5p lies far down, among the s bands, which pull its lower mark down to −13.8 eV, and can pull its centre too, which comes out at −6.34 eV, so neither is given as a value.", "Energies are from the valence-band top, and states are counted down to −12 eV, or −17 for In 5s, In 5p, Se 4p and S 3p. A shell may have gaps between its marks, so its centre is a mean and needn't be a level. Weight in a distant band can pull a mark far out, and the centre too.", "At the conduction-band bottom the band is so light that few k-points lie near it, so the shares within 0.3 eV of it may be off by 10 points."]}, "run_times": {"this_property": ["Our DFT code, r²SCAN single point with density of states (8 atoms, 180 k-points, 1,210-point k-mesh for the density of states): 38 s on 16 vCPUs (AMD EPYC)."]}}